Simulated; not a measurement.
{"material": "amorphous Si₂N₂O", "defect": "Sb in place of Si", "method": "These results are calculated by density functional theory, in the hybrid HSE06 unless a key names another functional. The film is modelled by 6 periodic cells, with no surface, which were chosen from 32 for a low energy, a wide gap and few dangling bonds. First the learned potential PET-MAD-S 1.6 quenched 1 from the melt at about 60 K/ps, with springs to keep hot anions from pairing; learned NEP potentials quenched 5 from the melt at about 4 K/ps and a chosen density, with springs against gas molecules, and the learned PET-MAD-S 1.6 annealed those. r²SCAN then aged each by keeping whichever of over 100 local disturbances lowered it, and r²SCAN+rVV10 relaxed it to zero stress. Plain r²SCAN then relaxed its atoms once more. Each site is a random Si atom of a cell. The film only relaxes about the defect, and isn't melted or annealed with it, so an impurity that was there during growth may be bonded otherwise. Our plane-wave PAW DFT code relaxed each charge at fixed volume and spin, first in r²SCAN (500 eV) from distorted starts and from the neighbouring charges' structures, and then in HSE06 (450 eV) from the best of those, at the k-point (¼, ¼, ¼), with Γ too for the band edges. Spin–orbit coupling and zero-point motion are left out. Charged cells have Kumagai and Oba's correction, and vertical levels that of Gake et al., both in our own code, with the film's dielectric constants from perturbation theory in r²SCAN, at Γ in one to three of its cells.", "known_error": "In our tests, mostly on vacancies, H and main-group guests in oxides and nitrides, a site's thermodynamic level in HSE06 moved by 0.05 eV in VASP at the same structures (root mean square), by 0.2 in a cell four times as large, and by 0.2 with 60% more starts, which moved a mean of six sites by 0.1. Most hardly moved, and a few by 1 eV or more. Those starts moved HSE06's vertical levels by 0.4 eV, and formation energies in both HSE06 and r²SCAN by 0.2, apart from two sites in Si₃N₄. Where we compared them, HSE06's gaps of such cells lay from about 1.5 eV under measured ones (SiO₂ and AlN) to about 1 over (Nb₂O₅), so whether a level near an edge is in a real film's gap isn't settled.", "check_against_measurements": "We found no measured level of an identified defect in an amorphous nitride. In HSE06, eleven vertical levels in amorphous oxides were 0.9 eV from measured absorption, photoemission and detrapping energies (root mean square), which misses our bar of 0.6, though an absorption also has the attraction that these leave out. The error in a change was 1.2 eV, against 2.1 for predicting none. HSE06's thermodynamic levels in two silicate glasses failed against redox potentials in melts: under 80% of pairs were in order, and changes were worse than predicting none. A melt compensates each charge and these cells don't, and the errors follow the defect's charge, by about 1 eV for each unit.", "definitions": "A level is the Fermi level at which two relaxed charges are equal in energy, whatever barrier lies between them. A vertical level keeps the atoms of its first charge, and has no attraction between electron and hole. Each method's edges are its own highest filled and lowest empty levels of the same cell with nothing added. They can be tail states, and they and the film's own traps can lie on the miscoordinated atoms that a fast quench leaves. U is the level at which a charge gains an electron less that at which it loses one. It is given only at sites where every carrier is on or beside the defect, and the spin on the Sb changes in both steps with no bond between anions made or broken, so its mean needn't be the difference of the mean levels. A carrier counts as spread if under about half of it lies in a sphere of 15 atoms' volume. So small a cell can't hold a shallow, hydrogen-like state. A state with no unpaired electron is spin-restricted. Each method has its own state of each charge, which is the lowest that it found, except that one with a spread carrier has to be 0.7 eV lower to count, and one with a carrier trapped elsewhere 0.5 eV. Charges that weren't tried can be lower, as the film itself can trap further carriers. A bond is any contact within 0.45 Å of the covalent radii's sum that no third atom bridges at over 80°. Formation energies have the Fermi level at the method's own valence edge, and exchange atoms with rhombohedral Sb and Si. They leave out what the glass itself gained, where undoing the defect shows a gain. If the Sb held all the change, its formal valence would be the charge plus 4. An atom's spin or share is that in its Voronoi cell.", "charges_tried": ["+1", "0", "−1"], "site": "5 of 6", "place_angstrom": [4.04, 10.19, 7.76], "bonds_of_the_Si_that_was_there_in_r2scan": "O at 1.62, O at 1.63, N at 1.69, N at 1.71 Å", "the_host_cells_atoms_by_number_of_bonds_in_r2scan": {"N": {"2": 1, "3": 41, "4": 2}, "O": {"2": 22}, "Si": {"4": 43, "5": 1}}, "structure_before_relaxing_made_from_the_r2scan_host": {"lattice_angstrom": [[11.337, 0.254, -0.166], [0.25, 10.984, -0.148], [-0.163, -0.148, 10.613]], "positions_angstrom": {"N1": [8.77, 9.13, 2.86], "N2": [8.17, 6.69, 4.06], "N3": [2.21, 6.44, 2.21], "N4": [10.74, 3.15, 1.56], "N5": [10.92, 9.67, 0.27], "N6": [0.51, 2.91, 10.1], "N7": [9.17, 7.46, 9.51], "N8": [11.46, 5.09, 3.51], "N9": [9.17, 4.62, 10.14], "N10": [5.64, 9.97, 2.73], "N11": [2.77, 4.83, 10.33], "N12": [8.68, 7.69, 6.68], "N13": [3.48, 1.18, 2.65], "N14": [6.34, 8.63, 5.38], "N15": [10.79, 10.63, 2.88], "N16": [7.32, 0.22, 6.13], "N17": [9.13, 4.55, 5.44], "N18": [8.39, 0.29, 0.86], "N19": [7.36, 4.24, 8.06], "N20": [2.13, 9.41, 2.17], "N21": [6.39, 2.25, 1.66], "N22": [6.63, 4.73, 0.22], "N23": [3.69, 10.61, 0.24], "N24": [2.83, 3.4, 8.26], "N25": [6.66, 5.74, 5.85], "N26": [4.66, 9.15, 8.93], "N27": [-0.02, 8.02, 7.86], "N28": [7.24, 9.33, 8.19], "N29": [7.6, 2.59, 5.81], "N30": [10.2, 1.32, 5.37], "N31": [10.31, 1.21, 9.96], "N32": [4.44, 4.2, 2.03], "N33": [9.78, 2.94, 7.61], "N34": [3.45, 2.3, 0.21], "N35": [5.73, 0.41, 10.11], "N36": [-0.3, 5.66, 1.09], "N37": [4.19, 8.08, 0.94], "N38": [4.15, 10.43, 4.59], "N39": [1.0, 0.55, 1.45], "N40": [5.65, 1.64, 4.31], "N41": [7.08, 4.03, 3.27], "N42": [8.21, 1.09, 3.54], "N43": [3.41, 0.74, 8.56], "N44": [2.04, 3.66, 2.07], "O45": [8.64, 6.83, 1.38], "O46": [0.62, 1.98, 3.82], "O47": [2.84, 9.79, 6.75], "O48": [6.75, 6.8, 8.35], "O49": [4.02, 7.91, 3.65], "O50": [6.67, 9.06, 0.22], "O51": [5.06, 2.29, 6.97], "O52": [0.52, 1.46, 7.72], "O53": [2.27, 8.54, 9.3], "O54": [2.73, 1.44, 6.12], "O55": [5.36, 10.58, 6.89], "O56": [0.43, 7.13, 10.02], "O57": [11.25, 7.84, 2.88], "O58": [0.29, 3.57, 5.98], "O59": [11.05, 6.5, 5.73], "O60": [10.46, 8.98, 5.14], "O61": [1.41, 10.69, 4.75], "O62": [4.72, 5.31, 7.98], "O63": [9.66, 9.9, 8.8], "O64": [2.25, 6.2, 8.05], "O65": [7.69, 2.3, 9.94], "O66": [6.42, 7.59, 2.35], "Si67": [3.5, 2.73, 1.89], "Si68": [10.39, 7.86, 6.36], "Si69": [8.01, 7.57, 2.63], "Si70": [0.58, 3.35, 2.93], "Si71": [7.11, 1.43, 0.35], "Si72": [10.76, 5.04, 5.11], "Si73": [2.3, 3.22, 9.9], "Si74": [8.93, 10.81, 2.35], "Si75": [6.29, 5.47, 7.53], "Si76": [9.74, 10.73, 10.17], "Si77": [7.59, 3.95, 9.79], "Si78": [2.58, -0.01, 1.77], "Si79": [4.69, 0.44, 3.59], "Si80": [3.08, 7.94, 2.29], "Si81": [6.16, 4.05, 1.64], "Si82": [10.33, 8.99, 3.55], "Si83": [6.17, 1.63, 5.98], "Si84": [8.44, 3.68, 6.85], "Si85": [0.15, 1.75, 0.7], "Si86": [1.32, 7.36, 8.69], "Si87": [10.75, 4.36, 0.34], "Si88": [8.49, 1.17, 5.27], "Si89": [0.49, 6.15, 2.53], "Si90": [9.52, 6.41, 0.11], "Si91": [6.78, 9.85, 6.6], "Si92": [10.94, 2.48, 6.42], "Si93": [6.19, 9.74, 9.46], "Si94": [2.82, 10.85, 5.51], "Si95": [10.83, 2.22, 8.73], "Si96": [7.42, 7.27, 5.51], "Si97": [6.92, 2.29, 3.3], "Si98": [4.01, 0.77, 10.15], "Si99": [7.69, 5.04, 4.53], "Si100": [-0.05, 0.58, 4.32], "Si101": [3.54, 8.89, 10.19], "Si102": [3.5, 2.04, 7.45], "Si103": [8.02, 7.8, 8.29], "Si104": [5.09, 9.05, 4.19], "Si105": [0.59, 9.96, 1.65], "Si106": [10.56, 8.5, 9.36], "Si107": [3.0, 5.06, 1.48], "Si108": [3.27, 5.05, 8.63], "Si109": [5.71, 8.76, 1.49], "Sb110": [4.04, 10.19, 7.76]}}, "gap_in_hse06_ev": 4.71, "gap_in_r2scan_ev": 3.81, "levels": [{"charges": "+1/0", "above_valence_edge_in_hse06_ev": 0.3, "below_conduction_edge_in_hse06_ev": 4.41, "above_valence_edge_in_r2scan_ev": -0.42}, {"charges": "0/−1", "above_valence_edge_in_hse06_ev": 0.97, "below_conduction_edge_in_hse06_ev": 3.74, "above_valence_edge_in_r2scan_ev": 0.32}], "vertical_levels": [{"from_charge": "+1", "to_charge": "0", "above_valence_edge_in_hse06_ev": 3.37, "below_conduction_edge_in_hse06_ev": 1.34}, {"from_charge": "0", "to_charge": "−1", "above_valence_edge_in_hse06_ev": 1.97, "below_conduction_edge_in_hse06_ev": 2.74}, {"from_charge": "−1", "to_charge": "0", "above_valence_edge_in_hse06_ev": 0.21, "below_conduction_edge_in_hse06_ev": 4.5}], "u_by_charge_in_hse06_ev": {"0": 0.67}, "states_in_hse06": [{"charge": "+1", "unpaired_electrons": 0, "lowest_of_the_charges_tried_at_fermi_levels": "below 0.30 eV", "formation_energy_in_r2scan_ev": 5.79, "correction_included_in_hse06_ev": 0.46, "bonds_of_the_added_Sb": "O at 1.86, O at 1.90, N at 1.92, N at 1.95, O at 2.26 Å", "other_minima": [{"uncorrected_energy_over_this_in_hse06_ev": -0.04, "unpaired_electrons": 2, "carriers": "some trapped elsewhere in the film"}, {"uncorrected_energy_over_this_in_hse06_ev": 0.11, "unpaired_electrons": 0}], "unpaired_electrons_tried_in_either_method": [0, 2], "starts": {"HSE06": 3, "r²SCAN": 14}, "largest_force_ev_per_angstrom": 0.033, "relaxed_positions_of_atoms_that_moved_over_0.15_angstrom": {"N26": [4.79, 8.91, 9.11], "O47": [2.52, 9.67, 6.48], "O53": [2.4, 8.67, 9.1], "O56": [0.6, 7.3, 10.06], "O61": [1.41, 10.77, 4.55], "Si94": [2.76, 10.88, 5.37], "Sb110": [3.78, 9.92, 7.82]}}, {"charge": "0", "unpaired_electrons": 1, "carriers": "on or beside the defect", "lowest_of_the_charges_tried_at_fermi_levels": "above 0.30 eV and below 0.97 eV", "formation_energy_in_r2scan_ev": 5.37, "bonds_of_the_added_Sb": "O at 1.95, N at 1.98, N at 2.02, O at 2.37 Å", "atoms_with_most_spin": [{"atom": "Sb110", "spin": 0.37}, {"atom": "N26", "spin": 0.17, "from_the_added_atom_angstrom": 2.0, "bonds": "Si at 1.70, Si at 1.71, Sb at 1.98 Å"}, {"atom": "O47", "spin": 0.15, "from_the_added_atom_angstrom": 1.9, "bonds": "Si at 1.63, Sb at 1.95 Å"}], "other_minima": [{"uncorrected_energy_over_this_in_hse06_ev": -0.16, "unpaired_electrons": 1, "carriers": "some trapped elsewhere in the film"}], "unpaired_electrons_tried_in_either_method": [1], "starts": {"HSE06": 4, "r²SCAN": 16}, "largest_force_ev_per_angstrom": 0.008, "relaxed_positions_of_atoms_that_moved_over_0.15_angstrom": {"N16": [8.3, -0.49, 5.89], "N17": [9.04, 4.43, 5.43], "N26": [4.83, 9.01, 9.08], "N29": [7.6, 2.24, 6.02], "N38": [4.18, 10.48, 4.75], "N43": [3.6, 0.74, 8.41], "O47": [2.48, 9.84, 6.67], "O51": [4.86, 2.57, 6.77], "O53": [2.41, 8.48, 9.16], "O55": [6.13, 11.18, 6.64], "O59": [10.95, 6.41, 5.8], "O60": [10.64, 8.84, 5.09], "O61": [1.42, 10.73, 4.52], "Si83": [5.98, 1.68, 6.02], "Si84": [8.4, 3.54, 6.87], "Si88": [8.59, 0.97, 5.28], "Si91": [7.25, 9.92, 6.51], "Si94": [2.69, 10.91, 5.45], "Sb110": [4.27, 9.94, 7.42]}}, {"charge": "−1", "unpaired_electrons": 0, "carriers": "on or beside the defect", "lowest_of_the_charges_tried_at_fermi_levels": "above 0.97 eV", "formation_energy_in_r2scan_ev": 5.69, "correction_included_in_hse06_ev": 0.08, "bonds_of_the_added_Sb": "O at 2.01, N at 2.02, N at 2.15 Å", "other_minima": [{"uncorrected_energy_over_this_in_hse06_ev": 0.06, "unpaired_electrons": 0}], "unpaired_electrons_tried_in_either_method": [0, 2], "starts": {"HSE06": 2, "r²SCAN": 17}, "largest_force_ev_per_angstrom": 0.049, "relaxed_positions_of_atoms_that_moved_over_0.15_angstrom": {"N16": [8.34, -0.48, 5.94], "N26": [4.83, 8.98, 9.18], "N29": [7.6, 2.27, 5.99], "N30": [10.28, 1.44, 5.28], "N38": [4.14, 10.5, 4.74], "N43": [3.63, 0.66, 8.38], "O47": [2.33, 9.92, 6.7], "O50": [6.79, 9.11, 0.38], "O51": [4.87, 2.58, 6.77], "O53": [2.44, 8.44, 9.16], "O54": [2.6, 1.51, 6.07], "O55": [6.16, 11.22, 6.61], "O60": [10.66, 8.84, 5.09], "O61": [1.44, 10.77, 4.47], "Si83": [5.98, 1.69, 6.01], "Si88": [8.6, 0.97, 5.29], "Si91": [7.24, 9.96, 6.51], "Si94": [2.66, 10.92, 5.49], "Sb110": [4.2, 9.69, 7.4]}}]}